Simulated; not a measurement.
{"formula": "PbCdF6", "space_group": "R-3", "property": "effective masses", "method": {"name": "r²SCAN without spin–orbit coupling or phonons, as the bare bands' conductivity masses, averaged over each edge's carriers at 300 K", "program": "The DFT code and BoltzTraP2 26.3.1", "known_error": "In our tests against HSE06 with spin–orbit coupling, r²SCAN's mean masses were 8% off for the electrons of 12 semiconductors and 13% off for the holes of nine, which were mostly too light."}, "notes": ["A carrier's mass is the harmonic mean over directions.", "The distance to the next band is the least at one k-point, among the states within 0.1 eV of the edge.", "The remaining notes are on the crystal's structure and ground state.", "The gap of a halide in r²SCAN is typically 25 to 35% too narrow, by our tests."], "values": {"electron_mass_mₑ": 0.64, "electron_masses_by_direction_mₑ": {"in the ab plane": 0.67, "along c": 0.59}, "electron_density_of_states_mass_mₑ": 0.63, "effective_density_of_conduction_states_at_300_K_per_cm3": 1.3e+19, "conduction_bottom_at": "Γ", "distance_to_the_next_conduction_band_eV": "over 5", "hole_mass_mₑ": 2.3, "hole_masses_by_direction_mₑ": {"in the ab plane": 2.8, "along c": 1.7}, "hole_density_of_states_mass_mₑ": 11, "effective_density_of_valence_states_at_300_K_per_cm3": 9e+20, "valence_top_at": "Γ", "distance_to_the_next_valence_band_eV": 0.0}, "structure": {"cell": {"a": 5.315, "c": 15.34}, "sites": [["Pb", "3a", 0, 0, 0], ["Cd", "3b", 0, 0, 0.5], ["F", "18f", 0.0114, 0.3215, 0.0796]], "relaxed_in": "r²SCAN", "starting_structure": "a calculated one from the Materials Project"}, "ground_state": {"method": "r²SCAN", "program": "dft", "energy_above_hull_meV_per_atom": 0, "magnetic_order": "none"}, "notes_on_the_results": {"notes": ["Electrons, whose edge lies at Γ: 0.67 mₑ in the ab plane and 0.59 along c, with a harmonic mean of 0.64. Their density-of-states mass, with all bands and valleys, is 0.63 mₑ. At the edge's own wavevector, the next band lies 5.58 eV higher. Among the states within 0.1 eV of the edge, that vertical distance falls to about 5.33 eV.", "Two bands meet at the valence top, to within 5 meV."]}, "run_times": {"this_property": ["r²SCAN single point with band energies, 2 runs (8 atoms, 81 k-points): 7 s (bands at 1 k-point) and 12 s (bands at 78 k-points) on 4 vCPUs (Intel Xeon).", "r²SCAN single point with band energies, 4 runs (8 atoms, 81 k-points): from 5 s (bands at 265 k-points) to 11 s (bands at 320 k-points) on 16 vCPUs, summing to 34 s.", "BoltzTraP2, band interpolation and Boltzmann transport (8 atoms, 3 bands, 611 irreducible k-points): 10 s on 4 vCPUs (AMD EPYC).", "Together these used 11 vCPU-minutes."]}}